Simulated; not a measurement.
{"formula": "HoNi2B2C", "space_group": "I4/mmm", "property": "surface energy and work function", "of": {"face": "(0 0 1)", "terminations": ["HoC, with B at 1.49 Å beneath it as cut", "B, with 2 Ni at 1.11 Å beneath it as cut"]}, "method": {"name": "r²SCAN on a slab", "program": "our DFT code", "known_error": "In our r²SCAN tests, work functions were 0.2 eV too low on average and up to 0.7 (37 faces of 16 crystals), and five elements' mean surface energies within 21% of measurement; compounds' are untested."}, "notes": ["The slab has no spin, so any moment that Ni would take up at the face is left out.", "The surface stress is rough: in our test on one face of a metal, it went from 0.8 to 1.9 N/m with the mesh and the thickness.", "The slab's two sides differ, so its energy and stress are their means, and any pair of numbers is in the order of the terminations.", "The slab is bare and stoichiometric. A learned potential (PET-OMat) chose its cut and starting positions, from which r²SCAN relaxed it, with its middle held. A reconstruction may have been missed, and no other thickness was tried.", "The remaining notes are on the crystal's structure and ground state.", "Ho is calculated as trivalent, with its 4f electrons held in the core, so their moment and levels are left out. Its PAW file is pslibrary's, regenerated with an added f projector that was set by agreement with VASP."], "structure": {"cell": {"a": 3.5, "c": 10.408}, "sites": [["Ho", "2a", 0, 0, 0], ["Ni", "4d", 0, 0.5, 0.25], ["B", "4e", 0, 0, 0.3568], ["C", "2b", 0, 0, 0.5]], "relaxed_in": "r²SCAN", "starting_structure": "a calculated one from the Materials Project", "slab": {"atoms": 18, "thickness_A": 15.6, "surface_cell": {"a": 3.5, "b": 3.5, "gamma": 90.0}}}, "values": {"mean_surface_energy_J_per_m2": 2.09, "work_function_eV": [3.04, 5.59], "mean_tensile_surface_stress_averaged_over_directions_N_per_m": 0.8, "outer_atoms_move_out_from_slab_middle_A": [{"Ho": -0.06, "C": 0.04}, {"B": -0.32}]}, "ground_state": {"method": "r²SCAN", "program": "our DFT code", "energy_above_hull_meV_per_atom": 0, "magnetic_order_without_4f_moments": "none"}, "notes_on_the_results": {"notes": ["The cut breaks 32.7 Ho–Ni (3.14 Å) and 8.2 B–C (1.49 Å) bonds per nm², besides 32.7 Ho–B (2.89 Å) contacts, for the two new faces together."]}, "run_times": {"this_property": ["The learned potential PET-OMat, first guess at the structure, which DFT may not use (6 atoms): 10 s on 4 vCPUs (AMD EPYC).", "The learned potential PET-OMat, screening and relaxations of candidate slabs, 3 runs (at most 112 atoms): from 51 s (1 face) to 4.2 min (12 faces) on 16 vCPUs, summing to 6.3 min.", "Our DFT code, r²SCAN relaxation in a fixed cell, 4 runs (cell with vacuum): from 16 s (18 atoms, 121 k-points, 5 steps) to 1.9 min (60 atoms, 42 k-points, 6 steps) on 16 vCPUs (AMD EPYC), summing to 3.5 min.", "Our DFT code, r²SCAN single point, 5 runs: from 21 s (18 atoms, 256 k-points, cell with vacuum) to 1.8 min (60 atoms, 80 k-points, cell with vacuum) on 16 vCPUs (AMD EPYC), summing to 4.9 min.", "Our DFT code, r²SCAN single point, 3 runs (6 atoms): from 45 s (3,328 k-points) to 79 s (3,190 k-points) on 4 vCPUs (AMD EPYC), summing to 3.2 min.", "Together these used 4.2 vCPU-hours.", "These runs were for 4 cuts of its faces together."]}}